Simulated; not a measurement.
{"formula": "BaSbO(BO3)", "space_group": "Pnma", "property": "point defect", "of": {"defect": "K on Ba's site"}, "method": {"name": "r²SCAN supercell at one k-point, searched from several starting structures in PBEsol, corrected for its size, and set against HSE06's band edges", "program": "VASP 6.6.1, with our DFT code for the band edges and the permittivity, and pydefect 0.10.1 for the correction", "known_error": "Twenty-four acceptors' levels were 0.26 eV from measured ones on average, and mostly too deep; formation energies were 0.5 eV off for Schottky and Frenkel pairs, nearly all in halides, and a like calculation of neutral oxygen vacancies was 0.8 eV off."}, "notes": ["Charges from +1 to −1 were calculated, in a supercell of 56 atoms whose images lie 10.0 Å apart. There, at one mean-value k-point, away from Γ, VASP relaxed eight defect structures with PBEsol, and then, with r²SCAN, the best at each charge that the defect held. A relaxation stops, often at its first step in the second functional, once it is predicted to gain under 4 meV more in the first or 8 meV in the second, and that gain is counted. One that runs out of steps may have up to 50 meV left. The size correction (after Kumagai and Oba) uses a static permittivity of 7 to over 200 by axis.", "The band edges are HSE06's, by our DFT code, 4.8 eV apart. Aligned by the mean electrostatic potential, HSE06's valence-band top lies 0.50 eV below r²SCAN's, and its conduction-band bottom 0.27 eV above r²SCAN's, whose gap is 4.06 eV with the supercell's settings. These values leave out spin–orbit coupling, which narrows the ground state's gap by 0.02 eV. Unless it is said below, a deep level stays put while those edges move, so its depth changes by that edge's shift.", "Only the nearest neighbours are listed, so longer bonds may be left out.", "The remaining notes are on the crystal's structure and ground state.", "The gap in r²SCAN is typically 20 to 30% too narrow, by our tests."], "caution": "Some of these results are doubtful; see the notes after them.", "structure": {"cell": {"a": 8.662, "b": 5.076, "c": 9.824}, "sites": [["Ba", "4c", 0.0063, 0.25, 0.1883], ["Sb", "4c", 0.1964, 0.25, 0.5523], ["B", "4c", 0.298, 0.25, 0.9511], ["O", "4c", 0.3036, 0.25, 0.0908], ["O", "4c", 0.4132, 0.25, 0.5802], ["O", "8d", 0.2061, 0.5101, 0.3856]], "relaxed_in": "r²SCAN", "starting_structure": "a guess, made by putting other elements into another crystal's structure, and relaxing or resizing it with learned potentials"}, "values": {"stable_charges": null, "transition_levels": null, "formation_energy_with_fermi_level_at_valence_band_top_eV": null, "formation_energy_with_fermi_level_in_mid_gap_eV": null}, "ground_state": {"method": "r²SCAN", "program": "our DFT code", "energy_above_hull_meV_per_atom": 0, "magnetic_order": "none"}, "notes_on_the_results": {"notes": ["The defect's levels aren't settled, since at a charge of +1 the whole cell rearranged. Started from the same rearrangement, the perfect supercell gains nothing that matters in PBEsol, so the rearrangement is the defect's own, and reaches too far for this cell.", "The study goes on without counting those runs of the defect, so none of the numbers below is settled. That leaves no calculated state at a charge of +1, though one there may be stable. It may lie far lower, so any formation energy below may be far too high, and any charge beyond those that were calculated is a guess. As the Fermi level rises through the gap, the defect's charge goes from 0 to −1. (0/−1) lies 1.03 eV above the valence-band top and 3.80 eV below the conduction-band bottom: its hole traps itself on and around one Sb (one with 4 O neighbours). That comes from the closed shell's own orbital, counted from the band edge, which avoids the self-interaction that spreads such a carrier. This level moves with that edge, so HSE06's shift is no part of its depth. In our tests a carrier that spreads this far over its neighbours came out 0.2 to 0.3 eV too deep in a cell of the usual size.", "At a charge of −1, it has 9 O at 2.79 to 3.08 Å, where Ba had 9 O at 2.75 to 3.00 Å. At a charge of 0 the defect has the trapped hole. 33% of its orbital is on one Sb, with 53% in all on four O nearby. The Sb's 4 bonds to O, of 1.89 to 2.47 Å, shorten by between 0.02 and 0.22 Å. Of the atoms that hold it, two O close from 5.07 to 4.48 Å.", "Formation energy, not settled: 0.31 eV with the Fermi level in mid-gap (1.69 eV at the valence-band top and −2.11 eV at the conduction-band bottom), under the conditions of growth that favour the defect most, with chemical potentials, counted from the elements at 0 K, of −1.86 eV for K and −4.40 eV for Ba, in equilibrium with solid K₂B₄O₇ from the Materials Project, solid KBO₂ from the Materials Project, solid BaSb₂O₆ from the Materials Project and solid KSb₃O₅ from the Materials Project. Where the energy is below zero, the defect would form until it had moved the Fermi level.", "At a charge of 0 the defect can capture an electron from the conduction-band bottom, which frees 3.80 eV. Its luminescence isn't settled, since its levels aren't, so these numbers are only for information. The atoms then move, by 3.9 amu^½ Å in mass-weighted distance, and give 1.38 eV to phonons, so the emission peaks at 2.43 eV. Of that relaxation, 0.57 eV is the correction for the cell's size, mostly for the ions' polarisation beyond it. The motion and its forces are only those within the cell. By the forces that set off that motion, the phonons' mean energy is 56 meV, and so the Huang–Rhys factor is 25. That makes the band 0.65 eV wide at half its height in the cold, and 0.73 eV at 300 K. The two states' parabolas cross 1.1 eV up, which is the classical barrier to capture without light. Any error in HSE06's gap passes into these energies.", "At a charge of +1 at least one starting structure didn't settle, or rearranged the whole cell, and is left out.", "These further numbers aren't settled. A state at a charge of +1 isn't counted, since the whole cell rearranged. If it is counted, then by r²SCAN's own states, at +1, 0 and −1, without the trapped one, (+1/−1) lies 1.11 eV above the valence-band top."]}, "run_times": {"this_property": ["Our DFT code, r²SCAN single point (28 atoms, 24 k-points): 21 s on 4 vCPUs (Intel Xeon).", "Our DFT code, HSE06 single point with band energies (28 atoms, 18 k-points, bands at 3 k-points): 99 s on 16 vCPUs (Intel Xeon).", "Our DFT code, r²SCAN single point with band energies (28 atoms, 54 k-points, bands at 4 k-points): 33 s on 4 vCPUs (Intel Xeon).", "Our DFT code, r²SCAN DFPT Γ-point phonons, permittivity and Born charges with their ground state (28 atoms, 24 k-points, further k-points of its own for the field's response): 96 s on 16 vCPUs (Intel Xeon).", "pydefect, finite-size charge corrections, 18 runs: 1 to 4 s each on 4 vCPUs, summing to 44 s.", "Its runs, timed or not, include those on the perfect crystal, and any on an element, but not those behind its hull of competing phases."]}}